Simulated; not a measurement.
{"formula": "CsPH2Cl8", "space_group": "P-1", "property": "electric field gradients and quadrupole couplings", "method": {"name": "r²SCAN+rVV10", "program": "dft", "known_error": "In our tests on 74 crystals, 83 quadrupole couplings of various elements lay typically 10% from the measured ones, and within 25% four times in five, though small ones can be far off."}, "notes": ["The gradients are for atoms at rest. Vzz is the tensor's principal value of largest size. A coupling is the size of eQVzz/h, for the isotope's tabulated quadrupole moment Q (Stone, IAEA, INDC(NDS)-0833, 2021). A site's number counts its element's sites in the structure's order.", "Our tests had no ²H.", "The remaining notes are on the crystal's structure and ground state.", "The gap of a halide in r²SCAN+rVV10 is typically 25 to 35% too narrow, by our tests."], "caution": "Some of these results are doubtful; see the notes after them.", "values": {"sites": {"Cs": {"Vzz_1e21_V_per_m2": 3.2, "asymmetry": 0.19, "isotope": "133Cs", "quadrupole_coupling_size_MHz": 0.266, "highest_NQR_line_MHz": 0.057}, "P": {"Vzz_1e21_V_per_m2": -0.89, "asymmetry": 0.96}, "H": {"Vzz_1e21_V_per_m2": 2.21, "asymmetry": 0.01, "isotope": "2H", "quadrupole_coupling_size_MHz": 0.153, "highest_NQR_line_MHz": 0.115}, "Cl1": {"Vzz_1e21_V_per_m2": 30.6, "asymmetry": 0.06, "Vzz_axis": "towards a neighbouring P", "isotope": "35Cl", "quadrupole_coupling_size_MHz": 60.4, "highest_NQR_line_MHz": 30.2}, "Cl2": {"Vzz_1e21_V_per_m2": 28.8, "asymmetry": 0.21, "Vzz_axis": "towards a neighbouring P", "isotope": "35Cl", "quadrupole_coupling_size_MHz": 57.0, "highest_NQR_line_MHz": 28.7}, "Cl3": {"Vzz_1e21_V_per_m2": 31.7, "asymmetry": 0.02, "Vzz_axis": "towards a neighbouring P", "isotope": "35Cl", "quadrupole_coupling_size_MHz": 62.7, "highest_NQR_line_MHz": 31.3}, "Cl4": {"Vzz_1e21_V_per_m2": 28.8, "asymmetry": 0.07, "Vzz_axis": "towards a neighbouring H", "isotope": "35Cl", "quadrupole_coupling_size_MHz": 56.8, "highest_NQR_line_MHz": 28.4}}}, "structure": {"cell": {"a": 6.237, "b": 6.255, "c": 7.664, "alpha": 76.68, "beta": 84.61, "gamma": 83.45}, "sites": [["Cs", "1a", 0, 0, 0], ["P", "1g", 0, 0.5, 0.5], ["H", "2i", 0.3917, 0.2204, 0.2771], ["Cl", "2i", 0.0916, 0.5437, 0.7538], ["Cl", "2i", 0.197, 0.1837, 0.5397], ["Cl", "2i", 0.2745, 0.6632, 0.3667], ["Cl", "2i", 0.4612, 0.2132, 0.1127]], "relaxed_in": "r²SCAN+rVV10", "starting_structure": "a calculated one from the Alexandria database"}, "ground_state": {"method": "r²SCAN+rVV10", "program": "dft", "energy_above_hull_meV_per_atom": 24, "magnetic_order": "none"}, "notes_on_the_results": {"notes": ["By Löwdin's projections, Cl1's p orbital along the axis of Vzz holds 1.42 electrons, and the two across it 1.94 each on average; Cl2's p orbital along the axis of Vzz holds 1.44 electrons, and the two across it 1.92 each on average; Cl3's p orbital along the axis of Vzz holds 1.41 electrons, and the two across it 1.94 each on average. These counts move charge from anions to cations, so they compare only between sites with like neighbours, and to about 0.03 electron. In our tests such counts followed large changes of a gradient, but not always those of about 10%.", "Where the asymmetry is near 1, Vzz's sign and axis say little."]}, "run_times": {"this_property": ["r²SCAN+rVV10 single point with electric field gradients (12 atoms, 144 k-points): 13 s on 16 vCPUs (Intel Xeon).", "r²SCAN+rVV10 single point (12 atoms, 144 k-points): 14 s on 16 vCPUs (Intel Xeon).", "Together these used 7.2 vCPU-minutes."]}}